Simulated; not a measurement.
{"material": "amorphous SiO₂/largely crystalline HfO₂ with an oxide layer of 75% Lu and 25% La", "family": "dipole layers between amorphous silica and largely crystalline hafnia", "design": {"dopant": "La", "codopant": "Lu", "share": 75}, "added_cations_1e14_per_cm2": {"La": 1.81, "Lu": 5.44}, "method": "Learned potentials made this structure. NEP89 quenched the two films, and PET-MAD relaxed them, and then, with every mass set to 25 u, melted the middle of the stack at 5000 K, held it at 3200 K for 4.5 ps, cooled it to 1400 K in 9 ps and then to 100 K, and relaxed it. r²SCAN at 500 eV (PAW, Γ point, dipole correction) then relaxed it for up to 12 steps, towards 0.12 eV/Å. Atoms tagged 0 stayed where the potentials put them, and those tagged 2 moved as one body. The undoped stacks' and crystalline oxides' values were calculated beforehand in the DFT code, with the same PAW files. A threshold shift is the vacuum step of a blank, which is the same stack with a layer of HfO₂, less this stack's.", "check_against_measurements": "This method missed its check: for six elements, differences between mean shifts were 0.32 V off, where 0.25 was allowed and predicting no change gives 0.44. That supports a large change's direction, and not its size. The other quantities are unchecked. No measured shift was compared for Lu.", "limits": "There is no silicon channel, gate metal or fixed charge, and the layer was put at the interface by hand. The potentials have no explicit long-range electrostatics. PET-MAD's energies favour large dipoles more than r²SCAN's do, so it probably exaggerates differences between layers. The slab's free faces can set its gap. The melt's height is fixed by an assumed volume for each oxide, which the added thickness mostly repeats.", "note": "This is one small glass. Its step scatters from glass to glass by 0.6 to 1.2 V, depending on the layer, so only the mean of many is a prediction. A state's shares are as the DFT code divides it among the atoms, and another division would give other shares.", "zero_of_the_shifts": "The blank only adds HfO₂ to HfO₂, which should shift nothing, yet its vacuum step lies 0.26 ± 0.05 V from that of the stack with no layer, for an unknown cause. So the zero of these shifts is unsure by about that much, and those from the blank were mostly more negative than the measured ones.", "threshold_shift_of_all_cells_V": {"mean": -0.294, "standard_error": 0.073, "cells": 128, "mean_from_the_stack_with_no_layer": -0.029}, "r2SCAN": {"vacuum_step_hafnia_less_silica_eV": -3.117, "slab_gap_eV": 3.367, "highest_filled_state_shares": {"O": 0.94, "Si": 0.03, "Hf": 0.0, "Lu": 0.03, "La": 0.0}, "lowest_empty_state_shares": {"O": 0.39, "Si": 0.0, "Hf": 0.61, "Lu": 0.0, "La": 0.0}, "threshold_shift_V": 1.173, "largest_force_left_eV_per_angstrom": 0.063, "dopants": {"La": {"effective_coordination_number": 5.6, "oxygen_bond_angstrom": 2.44, "share_of_its_oxygens_on_Si": 0.25, "share_of_its_oxygens_on_Hf": 0.83}, "Lu": {"effective_coordination_number": 5.31, "oxygen_bond_angstrom": 2.233, "share_of_its_oxygens_on_Si": 0.64, "share_of_its_oxygens_on_Hf": 0.46}}, "Si_O_Si_bridges": 41, "oxygens_on_one_Si": 15, "O_O_bonds": 0}, "structure_from_the_learned_potentials": {"cell_angstrom": [10.5, 10.5, 29.0], "elements": "O O O O O Si Si O Si Si Si Si O O O O O O Si O O O Si O Si Si O Si Si O O O O O O Si O O O O Si O O O O Si Si Si O O O Si Si Si O O O O O O O Si O O O Si O O Si Si O O Hf Hf O Hf Hf O Hf O O O O O Hf O O O O Hf O O Hf Hf Hf Hf Hf O Hf O O Hf Hf O O O O O O O O Hf O O Hf O Hf O O O O O Hf O O Hf O O O O O Hf O O O O Hf O Hf O O O Hf O Lu O Lu Lu O O Lu O Lu O O O O Lu O O O La La O", "tags": "11100010101011010011110001001100010111001110101101010011110111000111000021212112221112111112212111112221211122222222222121111112212221112112122211111111111111111111", "positions_angstrom": [[7.452, 0.873, 9.655], [1.748, 6.837, 10.342], [9.558, 3.321, 12.932], [3.056, 2.138, 5.184], [9.836, 2.84, 7.477], [6.588, 8.017, 8.434], [8.443, 8.749, 15.481], [6.633, 6.939, 7.23], [2.786, 8.224, 9.432], [5.746, 5.693, 6.742], [7.925, 3.371, 13.089], [9.728, 3.36, 5.923], [9.311, 9.691, 10.318], [3.505, 8.042, 13.267], [7.892, 8.933, 8.279], [2.945, 0.961, 11.036], [4.562, 0.267, 6.352], [6.863, 2.815, 7.417], [5.483, 7.875, 11.14], [3.742, 3.465, 14.745], [7.244, 2.319, 14.163], [6.503, 7.421, 9.938], [1.737, 2.535, 6.018], [1.404, 1.349, 7.094], [3.181, 6.99, 6.597], [0.45, 5.837, 10.004], [0.522, 5.616, 8.426], [4.098, 9.515, 7.218], [9.616, 9.991, 11.892], [5.628, 0.216, 15.607], [2.936, 9.624, 8.37], [5.341, 8.984, 8.107], [10.031, 4.957, 6.048], [0.524, 0.356, 11.954], [1.696, 6.51, 6.196], [1.504, 0.341, 10.633], [1.706, 9.218, 10.401], [4.044, 8.2, 10.497], [3.284, 7.019, 8.232], [5.412, 4.876, 8.103], [4.052, 1.519, 12.057], [0.761, 1.307, 9.534], [5.429, 6.54, 12.12], [1.871, 3.975, 6.786], [7.615, 4.95, 13.479], [6.883, 3.196, 5.822], [0.295, 4.272, 12.474], [3.141, 3.916, 13.36], [3.531, 8.483, 6.095], [1.547, 3.599, 13.253], [0.426, 2.668, 5.062], [4.416, 6.66, 13.384], [5.512, 3.273, 8.217], [0.095, 1.511, 8.05], [9.55, 6.453, 10.471], [2.553, 7.759, 17.046], [0.646, 4.427, 10.876], [0.021, 5.824, 12.944], [6.562, 4.777, 5.693], [5.593, 1.116, 11.552], [8.398, 0.226, 12.575], [8.482, 10.225, 9.061], [9.449, 0.382, 7.952], [4.343, 6.039, 6.017], [8.344, 2.953, 5.215], [6.659, 1.921, 10.599], [5.638, 2.81, 9.723], [6.19, 8.941, 12.093], [0.892, 5.282, 6.888], [4.426, 1.811, 5.975], [4.299, 2.592, 7.398], [5.72, 2.302, 5.127], [7.365, 1.769, 23.508], [0.462, 1.065, 19.902], [2.112, 0.626, 23.927], [0.515, 6.181, 19.838], [3.865, 1.776, 23.507], [5.625, 4.793, 20.339], [7.27, 1.185, 19.897], [2.109, 5.879, 23.935], [0.362, 3.029, 21.929], [9.112, 8.319, 23.877], [5.281, 7.118, 19.328], [9.132, 5.328, 20.014], [3.895, 0.696, 19.944], [5.617, 0.626, 23.931], [2.067, 2.319, 16.789], [2.01, 4.767, 20.29], [2.357, 7.282, 19.88], [2.964, 8.484, 15.228], [7.661, 2.997, 19.03], [0.36, 5.555, 22.12], [3.86, 7.029, 23.505], [1.948, 8.866, 18.624], [9.113, 9.687, 22.398], [5.748, 3.708, 18.461], [7.237, 6.344, 19.789], [2.338, 10.308, 15.473], [9.089, 4.066, 17.886], [1.399, 7.518, 14.689], [9.11, 5.877, 23.938], [0.362, 1.772, 23.508], [5.614, 9.69, 22.402], [7.264, 0.521, 18.03], [5.612, 5.882, 23.934], [3.715, 10.028, 18.362], [7.335, 8.025, 16.436], [9.133, 5.476, 16.371], [7.365, 0.304, 22.11], [5.612, 3.068, 23.882], [9.113, 3.064, 23.89], [2.112, 9.693, 22.399], [2.109, 8.32, 23.871], [0.361, 8.281, 21.918], [7.363, 7.026, 23.507], [0.361, 0.308, 22.112], [9.112, 4.436, 22.416], [7.372, 3.027, 21.929], [5.608, 8.322, 23.877], [2.378, 2.044, 19.692], [3.863, 8.281, 21.919], [8.238, 7.646, 14.266], [1.963, 3.485, 18.355], [5.289, 2.09, 19.566], [2.045, 10.085, 20.365], [7.164, 1.472, 16.158], [0.24, 7.668, 18.552], [7.367, 8.276, 21.921], [3.861, 5.554, 22.122], [3.892, 3.13, 12.138], [3.866, 0.307, 22.115], [5.612, 4.442, 22.412], [2.114, 3.067, 23.882], [7.087, 5.251, 17.989], [0.019, 2.729, 18.826], [0.671, 10.481, 18.228], [0.36, 7.028, 23.504], [8.92, 2.545, 16.572], [3.859, 5.913, 19.931], [9.111, 0.621, 23.928], [7.788, 8.0, 19.183], [7.364, 5.553, 22.121], [2.109, 4.44, 22.411], [3.864, 3.029, 21.925], [1.406, 7.536, 12.434], [9.941, 8.799, 16.085], [7.223, 6.073, 15.412], [3.858, 1.564, 15.569], [5.646, 2.702, 16.746], [8.169, 10.343, 15.227], [8.622, 6.759, 12.305], [5.722, 10.198, 20.305], [0.296, 6.88, 16.486], [9.104, 0.44, 20.321], [3.811, 4.564, 18.377], [3.248, 5.537, 13.13], [10.007, 8.51, 12.48], [6.461, 0.069, 13.391], [5.071, 6.726, 14.857], [7.445, 2.938, 11.571], [4.146, 0.835, 13.507], [6.008, 8.983, 18.036], [0.259, 0.779, 16.104], [0.63, 5.096, 18.053]]}, "structure_after_r2SCAN": {"cell_angstrom": [10.5, 10.5, 29.0], "elements": "O O O O O Si Si O Si Si Si Si O O O O O O Si O O O Si O Si Si O Si Si O O O O O O Si O O O O Si O O O O Si Si Si O O O Si Si Si O O O O O O O Si O O O Si O O Si Si O O Hf Hf O Hf Hf O Hf O O O O O Hf O O O O Hf O O Hf Hf Hf Hf Hf O Hf O O Hf Hf O O O O O O O O Hf O O Hf O Hf O O O O O Hf O O Hf O O O O O Hf O O O O Hf O Hf O O O Hf O Lu O Lu Lu O O Lu O Lu O O O O Lu O O O La La O", "tags": "11100010101011010011110001001100010111001110101101010011110111000111000021212112221112111112212111112221211122222222222121111112212221112112122211111111111111111111", "positions_angstrom": [[7.437, 0.863, 9.643], [1.779, 6.824, 10.331], [9.536, 3.335, 12.926], [3.056, 2.138, 5.184], [9.836, 2.84, 7.477], [6.588, 8.017, 8.434], [8.401, 8.713, 15.425], [6.633, 6.939, 7.23], [2.792, 8.217, 9.415], [5.746, 5.693, 6.742], [7.904, 3.367, 13.051], [9.728, 3.36, 5.923], [9.31, 9.696, 10.304], [3.512, 8.048, 13.214], [7.892, 8.933, 8.279], [2.946, 0.94, 10.995], [4.562, 0.267, 6.352], [6.863, 2.815, 7.417], [5.477, 7.846, 11.113], [3.713, 3.453, 14.71], [7.228, 2.308, 14.122], [6.511, 7.398, 9.93], [1.737, 2.535, 6.018], [1.404, 1.349, 7.094], [3.181, 6.99, 6.597], [0.474, 5.843, 9.994], [0.522, 5.616, 8.426], [4.098, 9.515, 7.218], [9.603, 10.011, 11.868], [5.584, 0.156, 15.567], [2.936, 9.624, 8.37], [5.341, 8.984, 8.107], [10.031, 4.957, 6.048], [0.525, 0.35, 11.946], [1.696, 6.51, 6.196], [1.496, 0.333, 10.612], [1.694, 9.204, 10.395], [4.048, 8.207, 10.487], [3.284, 7.019, 8.232], [5.412, 4.876, 8.103], [4.034, 1.52, 12.014], [0.746, 1.313, 9.542], [5.408, 6.513, 12.089], [1.871, 3.975, 6.786], [7.563, 4.935, 13.439], [6.883, 3.196, 5.822], [0.266, 4.301, 12.472], [3.11, 3.913, 13.327], [3.531, 8.483, 6.095], [1.511, 3.622, 13.256], [0.426, 2.668, 5.062], [4.388, 6.646, 13.341], [5.512, 3.273, 8.217], [0.095, 1.511, 8.05], [9.595, 6.509, 10.458], [2.59, 7.743, 16.973], [0.624, 4.44, 10.879], [-0.02, 5.848, 12.942], [6.562, 4.777, 5.693], [5.585, 1.117, 11.536], [8.383, 0.253, 12.542], [8.477, 10.228, 9.046], [9.449, 0.382, 7.952], [4.343, 6.039, 6.017], [8.344, 2.953, 5.215], [6.649, 1.919, 10.573], [5.617, 2.809, 9.724], [6.211, 8.896, 12.07], [0.892, 5.282, 6.888], [4.426, 1.811, 5.975], [4.299, 2.592, 7.398], [5.72, 2.302, 5.127], [7.287, 1.767, 23.39], [0.389, 1.037, 19.777], [2.034, 0.624, 23.81], [0.452, 6.157, 19.7], [3.787, 1.774, 23.39], [5.542, 4.779, 20.23], [7.195, 1.178, 19.791], [2.031, 5.877, 23.818], [0.284, 3.027, 21.811], [9.034, 8.317, 23.759], [5.208, 7.094, 19.195], [9.064, 5.304, 19.91], [3.821, 0.682, 19.829], [5.539, 0.623, 23.813], [1.993, 2.292, 16.697], [1.944, 4.751, 20.186], [2.284, 7.265, 19.78], [2.967, 8.478, 15.157], [7.586, 2.988, 18.935], [0.282, 5.552, 22.003], [3.782, 7.027, 23.388], [1.882, 8.84, 18.506], [9.035, 9.685, 22.281], [5.672, 3.686, 18.336], [7.164, 6.316, 19.659], [2.284, 10.285, 15.401], [9.033, 4.024, 17.788], [1.402, 7.53, 14.618], [9.032, 5.875, 23.821], [0.284, 1.77, 23.391], [5.536, 9.688, 22.285], [7.214, 0.498, 17.952], [5.534, 5.879, 23.817], [3.638, 10.057, 18.233], [7.291, 8.006, 16.385], [9.092, 5.432, 16.28], [7.287, 0.302, 21.993], [5.534, 3.066, 23.765], [9.035, 3.062, 23.773], [2.034, 9.691, 22.281], [2.031, 8.318, 23.754], [0.283, 8.278, 21.801], [7.285, 7.024, 23.39], [0.283, 0.305, 21.995], [9.034, 4.434, 22.298], [7.294, 3.025, 21.812], [5.53, 8.32, 23.76], [2.301, 2.019, 19.593], [3.785, 8.279, 21.802], [8.18, 7.625, 14.215], [1.9, 3.452, 18.248], [5.212, 2.078, 19.452], [1.977, 10.05, 20.251], [7.116, 1.448, 16.069], [0.2, 7.632, 18.407], [7.289, 8.274, 21.803], [3.783, 5.552, 22.005], [3.852, 3.127, 12.104], [3.788, 0.305, 21.997], [5.534, 4.44, 22.295], [2.036, 3.065, 23.765], [7.016, 5.22, 17.852], [-0.046, 2.719, 18.75], [0.588, 10.444, 18.132], [0.282, 7.026, 23.387], [8.884, 2.486, 16.506], [3.787, 5.891, 19.804], [9.033, 0.619, 23.811], [7.726, 7.967, 19.089], [7.286, 5.551, 22.004], [2.031, 4.438, 22.294], [3.786, 3.027, 21.808], [1.372, 7.581, 12.37], [9.909, 8.739, 16.0], [7.16, 6.042, 15.361], [3.805, 1.529, 15.506], [5.592, 2.664, 16.651], [8.146, 10.313, 15.184], [8.575, 6.781, 12.237], [5.642, 10.184, 20.196], [0.278, 6.805, 16.339], [9.028, 0.433, 20.23], [3.739, 4.535, 18.264], [3.223, 5.532, 13.104], [9.964, 8.539, 12.484], [6.437, 0.038, 13.331], [5.031, 6.716, 14.823], [7.446, 2.937, 11.535], [4.114, 0.829, 13.464], [5.929, 8.99, 17.929], [0.182, 0.711, 15.967], [0.588, 5.069, 17.938]]}, "run_times": ["melt and quench of 2 cells with the learned potential PET-MAD, 64 runs (164 atoms): 2,063 to 4,478 s each on 4 vCPUs (AMD EPYC, Intel Xeon).", "r²SCAN relaxation, 128 runs (164 atoms): 134 to 1,118 s each on 16 vCPUs (AMD EPYC, Intel Xeon).", "HSE06 single point, 4 runs (164 atoms): 460 to 933 s each on 16 vCPUs (AMD EPYC, Intel Xeon)."]}